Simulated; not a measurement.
{"formula": "Ti2O", "space_group": "P-3m1", "property": "band gap", "method": {"name": "HSE06, without phonons or spin–orbit coupling", "program": "dft", "known_error": "In our tests HSE06 closed several narrow gaps, of up to 0.3 eV, and an optical one of 0.75 eV. A zero can also be false where the real crystal has a lower symmetry."}, "notes": ["The calculation keeps the crystal's symmetry, so it could miss a gap that needs orbitals or charges to order, or atoms to pair.", "The remaining notes are on the crystal's structure and ground state.", "A real form can lie above another if it is made at high pressure or temperature. DFT can also misrank two forms, as r²SCAN puts rutile above anatase, and hcp Co above bcc."], "caution": "The crystal's structure or ground state is in some doubt; see the notes after the results.", "structure": {"cell": {"a": 2.952, "c": 4.813}, "sites": [["Ti", "2d", "1/3", "2/3", 0.2688], ["O", "1a", 0, 0, 0]], "relaxed_in": "r²SCAN", "starting_structure": "a calculated one from the Materials Project"}, "values": {"band_gap_eV": 0.0}, "ground_state": {"method": "r²SCAN", "program": "dft", "energy_above_hull_meV_per_atom": 6, "band_gap_eV": 0.0, "magnetic_order": "none"}, "notes_on_the_results": {"notes": ["The remaining notes are on the crystal's structure and ground state.", "The crystal lies 6 meV per atom above another structure of this formula, one built by analogy with a form of Ti₆O₂N, in space group Pnnm."]}, "run_times": {"this_property": ["HSE06 single point with band energies (3 atoms, 450 k-points, bands at 5 k-points): 18 s on 16 vCPUs (AMD EPYC).", "HSE06 single point (3 atoms, 450 k-points): 11 s on 16 vCPUs (Intel Xeon).", "Together these used 7.7 vCPU-minutes."]}}